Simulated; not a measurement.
{"formula": "YbMgCdP2", "space_group": "P3m1", "property": "spin–orbit splittings at the band edges", "method": {"name": "r²SCAN with spin–orbit coupling", "program": "dft", "known_error": "In our tests on 11 semiconductors with no atom heavier than tellurium, r²SCAN's split-off energies were typically 5% under the measured ones (in Carrier and Wei, arXiv:cond-mat/0403409), while its gaps are usually too narrow, and its spin splittings have had only one test against measurement (Sakano et al., arXiv:1205.3005)."}, "notes": ["The bands, and so the gap, were made self-consistent with spin–orbit coupling, with no atom moved.", "The remaining notes are on the crystal's structure and ground state.", "r²SCAN binds trivalent Yb too weakly, by about 0.6 eV for each Yb atom beyond its usual error, and divalent YbCl₂ by 0.4, in our tests against measurement.", "r²SCAN puts ytterbium's filled 4f states too high, so the real gap may be much wider than r²SCAN's.", "With spin–orbit coupling a gap in r²SCAN is usually too narrow, so it needn't be nearer the real one than the gap without."], "structure": {"cell": {"a": 4.239, "c": 6.842}, "sites": [["Yb", "1a", 0, 0, 0], ["Mg", "1b", "1/3", "2/3", 0.3657], ["Cd", "1c", "2/3", "1/3", 0.6389], ["P", "1b", "1/3", "2/3", 0.764], ["P", "1c", "2/3", "1/3", 0.2446]], "relaxed_in": "r²SCAN", "starting_structure": "a calculated one from the Open Quantum Materials Database"}, "values": {"r²SCAN_gap_without_the_coupling_eV": 0.11, "r²SCAN_gap_with_the_coupling_eV": 0.0}, "ground_state": {"method": "r²SCAN", "program": "dft", "energy_above_hull_meV_per_atom": 0, "magnetic_order": "none"}, "notes_on_the_results": {"notes": ["With the coupling any gap is under 0.05 eV in this functional, so there are no band edges to tell of.", "The remaining notes are on the crystal's structure and ground state.", "Spin–orbit coupling takes the ground state's density of states at the Fermi level from 0.00 to 1.45 per eV per atom."]}, "run_times": {"this_property": ["r²SCAN+SOC single point with band energies (5 atoms, 196 k-points, with a search for the band edges over many further k-points): 13 s on 16 vCPUs (Intel Xeon)."]}}